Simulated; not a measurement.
{"formula": "FrBa2Zn2F9", "space_group": "R3m", "property": "electric field gradients and quadrupole couplings", "method": {"name": "r²SCAN", "program": "dft", "known_error": "In our tests on 74 crystals, 83 quadrupole couplings of various elements lay typically 10% from the measured ones, and within 25% four times in five, though small ones can be far off."}, "notes": ["The gradients are for atoms at rest. Vzz is the tensor's principal value of largest size. A coupling is the size of eQVzz/h, for the isotope's tabulated quadrupole moment Q (Stone, IAEA, INDC(NDS)-0833, 2021). A site's number counts its element's sites in the structure's order.", "We haven't compared a gradient at Fr with measurement, so the known error doesn't cover it.", "The values leave out spin–orbit coupling.", "The remaining notes are on the crystal's structure and ground state.", "Nearly all the compounds of Fr from which the hull is built are copies of like elements' compounds, so a missing competing phase is likelier than usual.", "The gap of a halide in r²SCAN is typically 25 to 35% too narrow, by our tests.", "With spin–orbit coupling a gap in r²SCAN is usually too narrow, so it needn't be nearer the real one than the gap without."], "structure": {"cell": {"a": 5.94, "c": 21.237}, "sites": [["Fr", "3a", 0, 0, 0], ["Ba", "3a", 0, 0, 0.2158], ["Ba", "3a", 0, 0, 0.4242], ["Zn", "3a", 0, 0, 0.6098], ["Zn", "3a", 0, 0, 0.8251], ["F", "9b", 0.1578, 0.8422, 0.5444], ["F", "9b", 0.1621, 0.8379, 0.3186], ["F", "9b", 0.168, 0.832, 0.7814]], "relaxed_in": "r²SCAN", "starting_structure": "a guess, made by putting other elements into another crystal's structure, with its cell estimated from like compounds, by learned potentials and a fit to DFT's volumes"}, "values": {"sites": {"Fr": {"Vzz_1e21_V_per_m2": 9.75, "asymmetry": 0.0}, "Ba1": {"Vzz_1e21_V_per_m2": -11.9, "asymmetry": 0.0, "isotope": "137Ba", "quadrupole_coupling_size_MHz": 67.7, "highest_NQR_line_MHz": 33.8}, "Ba2": {"Vzz_1e21_V_per_m2": -4.4, "asymmetry": 0.0, "isotope": "137Ba", "quadrupole_coupling_size_MHz": 25.1, "highest_NQR_line_MHz": 12.6}, "Zn1": {"Vzz_1e21_V_per_m2": 2.2, "asymmetry": 0.0, "Vzz_axis": "along c", "isotope": "67Zn", "quadrupole_coupling_size_MHz": 6.5, "highest_NQR_line_MHz": 1.95}, "Zn2": {"Vzz_1e21_V_per_m2": 4.05, "asymmetry": 0.0, "Vzz_axis": "along c", "isotope": "67Zn", "quadrupole_coupling_size_MHz": 12.0, "highest_NQR_line_MHz": 3.59}, "F1": {"Vzz_1e21_V_per_m2": 6.65, "asymmetry": 0.15}, "F2": {"Vzz_1e21_V_per_m2": 6.71, "asymmetry": 0.33}, "F3": {"Vzz_1e21_V_per_m2": 4.11, "asymmetry": 0.59}}}, "ground_state": {"method": "r²SCAN", "program": "dft", "energy_above_hull_meV_per_atom": 30, "magnetic_order": "none"}, "run_times": {"this_property": ["r²SCAN single point with electric field gradients (14 atoms, 196 k-points): 52 s on 4 vCPUs (Intel Xeon)."]}}